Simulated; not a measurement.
{"formula": "Ti4WIn3", "space_group": "P4/mmm", "property": "magnetic ground state among collinear orders", "method": {"name": "r²SCAN", "program": "dft", "known_error": "On metals with no moment on V to Ni or in an f shell in our tests, it told rightly whether a magnet has a net moment or is an antiferromagnet in 4 of 7, gave moments to 7 of 18 that have no magnetic order, and made weak magnets' moments several times too large. Its competing phases and elements may have used any of our builds. Put on one zero, their energies agreed within 0.13 meV per atom in nine of ten, but about one magnetic run in fifty ended in another state."}, "notes": ["The moments are spins alone, and a site's is that within a sphere whose radius is about 0.4 of its atom's shortest bond.", "A label such as Ti1 counts that element's sites, in the structure's order.", "The values with spin–orbit coupling rest on a further run, with no atom moved and the spins started along c. All the others leave it out."], "caution": "Some of these results are doubtful; see the notes after them.", "values": {"magnetic_order": "antiferromagnetic", "kind_of_order_is_decided_in_this_method": true, "net_moment_μB_per_formula_unit": 0.0, "site_moments_μB": {"Ti1": [0.11, -0.11], "Ti2": [0.44, -0.44]}, "with_spin_orbit": {"sizes_of_spin_moments_μB": {"Ti": {"from": 0.1, "to": 0.42}}}, "without_it_on_the_same_k_points": {"sizes_of_spin_moments_μB": {"Ti": {"from": 0.11, "to": 0.42}}}, "list_of_orders": [{"order": "the ground state's order (spins opposed in all of the Ti2–Ti2 pairs at 3.22 Å, none at 3.82 Å and none at 10.34 Å)", "energy_meV_per_magnetic_atom": -4.2}, {"order": "spins opposed in all of the Ti2–Ti2 pairs at 3.22 Å, none at 3.82 Å and all at 10.34 Å", "energy_meV_per_magnetic_atom": -1.1}, {"order": "spins opposed in half of the Ti2–Ti2 pairs at 3.22 Å, none at 3.82 Å and all at 10.34 Å", "energy_meV_per_magnetic_atom": -0.2}, {"order": "spins opposed in all of the Ti2–Ti2 pairs at 3.22 Å, all at 3.82 Å and none at 10.34 Å", "energy_meV_per_magnetic_atom": -0.1}, {"order": "parallel spins (0.1 μB on Ti)", "energy_meV_per_magnetic_atom": 0}]}, "structure": {"cell": {"a": 3.218, "c": 14.156}, "sites": [["Ti", "2g", 0, 0, 0.1007], ["Ti", "2g", 0, 0, 0.3651], ["W", "1c", 0.5, 0.5, 0], ["In", "1d", 0.5, 0.5, 0.5], ["In", "2h", 0.5, 0.5, 0.2329]], "relaxed_in": "r²SCAN", "starting_structure": "a calculated one from the Alexandria database"}, "ground_state": {"method": "r²SCAN", "program": "dft", "energy_above_hull_meV_per_atom": 44}, "notes_on_the_results": {"notes": ["By their coarse meshes of k-points, the list's energies can be several meV off.", "Spins are opposed in all of the Ti2–Ti2 pairs at 3.22 Å and in none at 3.82 Å. The spins form alternating (110) layers, 2.3 Å apart. Only some starts reach its moments, and DFT often gives such a metal moments that the real one lacks, so this one's may not be real.", "This is the lowest state found from 13 collinear starts. The list's distances and energies, per magnetic atom, are from rougher runs with fewer k-points, on the structure relaxed from parallel spins. With the full k-points, and relaxed only where that promised a gain, this state lies 4.4 meV per magnetic atom below parallel spins. Relaxing this order promised next to no gain, so its structure is the one to which the parallel start relaxed. The list leaves out further states, from +0.8 up. The atoms that count as magnetic here are half of the Ti."]}}